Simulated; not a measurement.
{"formula": "ZnIn2Te4", "space_group": "I-4", "property": "spin–orbit splittings at the band edges", "method": {"name": "r²SCAN with spin–orbit coupling", "program": "dft", "known_error": "In our tests on 11 semiconductors with no atom heavier than tellurium, r²SCAN's split-off energies were typically 5% under the measured ones (in Carrier and Wei, arXiv:cond-mat/0403409), while its gaps are usually too narrow, and its spin splittings have had only one test against measurement (Sakano et al., arXiv:1205.3005)."}, "notes": ["The bands, and so the gap, were made self-consistent with spin–orbit coupling, with no atom moved.", "The remaining notes are on the crystal's structure and ground state.", "The gap in r²SCAN+rVV10 is typically 20 to 30% too narrow, by our tests.", "With spin–orbit coupling a gap in r²SCAN+rVV10 is usually too narrow, so it needn't be nearer the real one than the gap without."], "structure": {"cell": {"a": 6.155, "c": 12.347}, "sites": [["Zn", "2a", 0, 0, 0], ["In", "2b", 0, 0, 0.5], ["In", "2c", 0, 0.5, 0.25], ["Te", "8g", 0.2133, 0.2648, 0.8677]], "relaxed_in": "r²SCAN+rVV10", "starting_structure": "a calculated one from the Materials Project"}, "values": {"r²SCAN_gap_without_the_coupling_eV": 1.4, "r²SCAN_gap_with_the_coupling_eV": 1.13, "valence_top_at": "Γ", "conduction_bottom_at": "Γ", "valence_split_off_energy_eV": 0.81, "valence_spin_splitting_meV": 2, "valence_spin_splitting_coefficient_α_eV_Å": 0.21, "conduction_spin_splitting_meV": 2, "conduction_spin_splitting_coefficient_α_eV_Å": 0.28}, "measured": ["The measured band gap is about 1.4 eV, a direct gap, at an unstated temperature, by optical absorption, taken here to be of the form with space group I-4 (Ozaki and Adachi, Physical Review B, 2001).", "A measured gap includes the effects of vibrations and of spin–orbit coupling, which usually narrow it, and an optical one is lower again by the exciton's binding. Where the gap is indirect, a value that isn't said to be direct or indirect may be the lowest direct gap.", "Measured: band gap 1.4 eV (indirect, photoconductivity)."], "ground_state": {"method": "r²SCAN+rVV10", "program": "dft", "energy_above_hull_meV_per_atom": 0, "magnetic_order": "none"}, "notes_on_the_results": {"notes": ["Without the coupling, the valence edge at Γ has three levels within 81 meV. With it, the second pair of levels there lies 57 meV lower than the first, and the third 839 meV lower. That fits one threefold level which the crystal field has split, with a split-off energy of 808 meV, though the levels' orbitals weren't examined.", "Without the coupling, the conduction edge isn't a threefold level that lies clear of the other bands, so it gets no split-off energy.", "Spins at the valence edge: the band's two branches lie 1.6 meV apart. The edge lies 0.004 Å⁻¹ from Γ, where time reversal makes them meet, and under 1 meV higher than the band there. Near Γ they part by 2αk, with a linear coefficient α of 0.21 eV Å across [0 0 1] and next to nothing along it. The two branches carry next to no spin.", "Spins at the conduction edge: the band's two branches lie 2.1 meV apart. The edge lies 0.004 Å⁻¹ from Γ, where time reversal makes them meet, and under 1 meV lower than the band there. Near Γ they part by 2αk, with a linear coefficient α of 0.28 eV Å across [0 0 1] and next to nothing along it. The spins turn the opposite way to k as k goes round the point, in Dresselhaus's pattern. Their component along any one axis makes up at most 50% of their squared length, with each direction of k weighted by its splitting squared."]}, "run_times": {"this_property": ["r²SCAN single point, 2 runs (7 atoms): 8 s (36 k-points) and 9 s (200 k-points) on 4 vCPUs (AMD EPYC).", "r²SCAN single point with band energies, 2 runs (7 atoms, 36 k-points): 14 s (bands at 62 k-points) and 18 s (bands at 18 k-points) on 4 vCPUs (AMD EPYC).", "r²SCAN+SOC single point with band energies (7 atoms, 36 k-points, with a search for the band edges): 2.4 min on 16 vCPUs (AMD EPYC).", "Together these used 42 vCPU-minutes."]}}